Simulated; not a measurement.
{"property": "core-level binding energies and their shifts (XPS)", "surface": "bare Rh(111)", "species": "N2O (nitrous oxide), after a reaction on the surface. It is split into N2 (bonded to the surface's Rh) and O (bonded to the surface's Rh). Within the adsorbate 1 N–O bond opened.", "structure_from": "r²SCAN+rVV10 in our DFT code relaxed it, after a search with a learned potential. That search was for the whole adsorbate and met this product on the way, so other products may lie lower, and the barrier to it wasn't calculated. In that functional it lies at -3.43 eV from the clean slab and the free adsorbate.", "series": ["Core levels of the products of the adsorption of oxidants on bare Rh(111), changing the oxidant", "Core levels of the products of the adsorption of N2O on the close-packed faces of bare metals, changing the metal"], "slab": "The slab was cut from the bulk crystal, with 4 atomic layers. The lowest 2 are held at the bulk's places. Here its cell has 64 Rh, 2 N and O in all, on 0.99 nm², which makes 1.01 of the added species per nm².", "definition": "A binding energy is the energy that takes one electron out of that atom's core shell, with the other electrons relaxed and the nuclei held, as in the main line of an X-ray photoelectron spectrum (XPS). It counts from the Fermi level. For a shift from a gas, the clean face's work function is added. A shift is this line less the other, so that a positive one is a higher binding energy. Its initial-state part is the change in the depth of the shell's Kohn–Sham level without a hole, and its final-state part is the rest, which is negative where the hole is better screened. Satellites, multiplets and vibrations are left out.", "method": "Plane-wave PAW DFT in VASP 6.6.1, in r²SCAN, RPBE and PBEsol, all on that one structure, with a cutoff of 450 eV, real-space projectors, Gaussian smearing of 0.15 eV, a Γ-centred 3×3 mesh, and the Coulomb kernel cut off across the vacuum. The PAW files are Rh, N_GW and O. Each energy is the difference of two self-consistent total energies, with and without the hole (ΔSCF). The hole is spherical and has no spin, and the rest of the core is frozen. The runs have no spin. The electron goes to the Fermi level. Our own classical correction, for a charge and its mirror image with the calculated dipole, takes out the repulsion of the hole's periodic images. Charges are Bader's, from critic2, and count the hole's own. They're only a rough guide to a shift, since a hole makes its atom's basin swell, and the border between two atoms of one element moves easily. So a species' gain of Bader electrons overstates what the hole draws from the slab, most of all where its atom is bonded to the surface. A bond here is a distance within about 0.4 Å of the sum of two covalent radii.", "scale": "The calculation gives only differences, so each functional is made to match one measured line of each element, which no shift depends on: O 1s at 539.9 eV in H2O gas (as given by Ozaki et al., 2016); N 1s at 405.52 eV in NH3 gas (as given by Jana and Herbert, 2023); Rh 3d5/2 at 307.2 eV from the Fermi level in rhodium (as given by the X-Ray Data Booklet).", "known_errors": "Our lab check was on faces of metals, clean and with atoms or small molecules. r²SCAN missed 19 measured shifts of the substrate's own top atoms by 0.07 eV on average, or 20% of their mean size (RPBE by 0.06 eV and PBEsol by 0.06 eV), and by 0.1 at most, and had the right sign in 15 of the 15 of 0.2 eV or more. It missed 34 binding energies by 0.20 eV on average, or 0.05% (RPBE by 0.26 eV and PBEsol by 0.27 eV), and by 0.7 at most. In a change of those from one species or surface to another it missed by 0.29 eV, or 23% of the changes' mean size. That met our own marks. On the molecules by which we chose the PAW files, r²SCAN's shifts differed on average from those of all-electron PySCF, whose whole core relaxes, by 0.03 eV for O (2%; 8 molecules; 0.05 eV in the final-state part alone) and 0.04 eV for N (1%; 8 molecules; 0.02 eV in the final-state part alone). No all-electron calculation has tested the frozen core of Rh. In tests on Al, Cu or Ru, a line moved by 0.02 eV on average and 0.07 at most with the holes twice as far apart, at the same coverage (6 holes, in PBEsol); by 0.01 eV on average and 0.02 at most with a finer k-mesh (6 holes, in PBEsol); by 0.04 eV on average and 0.14 at most with a cutoff of 600 eV and exact projectors (6 holes, in r²SCAN). At the top of a tall species the holes' distance moved one by 0.11 eV. No thicker slab of a metal was tested. No shift of a surface species from a free molecule was checked against measurements, and such a one also has the error of the face's vacuum level. The lines are for this coverage, and include the field of the species in the other cells. In three PBEsol tests outside metals, a quarter of the coverage moved a line by 0.14 to 0.37 eV, or 14 to 27% of the species' change to the vacuum level. A line also depends on its structure: bonds 0.02 Å shorter moved one molecule's Hf 4f by 0.22 eV.", "substrate": {"about": "Its own lines are of a hole in a supercell of 64 atoms of the bulk crystal, at the slab's calculated lattice. The scales' crystals have lattices of their own, so even a pure metal's line can differ a little from the one that sets its scale.", "binding_energy_eV": {"Rh 3d5/2": {"r²SCAN": 307.22, "RPBE": 307.22, "PBEsol": 307.22}}, "clean_face's_work_function_eV": {"r²SCAN": 5.14, "RPBE": 4.97, "PBEsol": 5.29}, "work_function_with_the_species_in_r²SCAN_eV": 5.3}, "lines": [{"line": "O 1s", "atom": "O1", "which_is": "O, bonded to 3 Rh of the surface", "atoms_like_it_with_itself": 1, "bond_lengths_ang": {"surface Rh": [1.97, 1.98, 1.99]}, "height_over_the_clean_face's_outermost_heavy_atom_ang": 1.3, "binding_energy_eV": {"r²SCAN": 529.78, "RPBE": 529.92, "PBEsol": 530.15}, "shifts": [{"from": "free N2O's O bonded to N", "eV": {"r²SCAN": -6.89, "RPBE": -6.75, "PBEsol": -6.38}, "initial-state_part_in_r²SCAN_eV": -0.98, "final-state_part_in_r²SCAN_eV": -5.91}], "in_r²SCAN": {"bader_charge_without_and_with_the_hole_e": [-0.75, -0.62], "species'_gain_of_bader_electrons_with_the_hole": 0.87, "correction_for_the_hole's_images_already_included_eV": 0.0}}, {"line": "N 1s", "atom": "N2", "which_is": "N in N2, bonded to N, and to Rh of the surface", "atoms_like_it_with_itself": 1, "bond_lengths_ang": {"N": [1.11], "surface Rh": [1.92]}, "height_over_the_clean_face's_outermost_heavy_atom_ang": 2.1, "binding_energy_eV": {"r²SCAN": 400.51, "RPBE": 400.29, "PBEsol": 400.44}, "shifts": [{"from": "free N2O's N bonded to N", "eV": {"r²SCAN": -2.87, "RPBE": -3.01, "PBEsol": -2.74}, "initial-state_part_in_r²SCAN_eV": 1.31, "final-state_part_in_r²SCAN_eV": -4.18}], "in_r²SCAN": {"bader_charge_without_and_with_the_hole_e": [-0.54, -0.77], "species'_gain_of_bader_electrons_with_the_hole": 0.91, "correction_for_the_hole's_images_already_included_eV": 0.0}}, {"line": "N 1s", "atom": "N3", "which_is": "N in N2, bonded to N", "atoms_like_it_with_itself": 1, "bond_lengths_ang": {"N": [1.11]}, "height_over_the_clean_face's_outermost_heavy_atom_ang": 3.2, "binding_energy_eV": {"r²SCAN": 398.98, "RPBE": 398.83, "PBEsol": 398.93}, "shifts": [{"from": "free N2O's N bonded to N", "eV": {"r²SCAN": -4.41, "RPBE": -4.47, "PBEsol": -4.25}, "initial-state_part_in_r²SCAN_eV": 0.3, "final-state_part_in_r²SCAN_eV": -4.71}], "in_r²SCAN": {"bader_charge_without_and_with_the_hole_e": [0.39, -0.63], "species'_gain_of_bader_electrons_with_the_hole": 0.96, "correction_for_the_hole's_images_already_included_eV": 0.0}}, {"line": "Rh 3d5/2", "atom": "Rh4", "which_is": "surface Rh bonded to 9 Rh, and to O of the species", "atoms_like_it_with_itself": 3, "bond_lengths_ang": {"Rh": "2.64 to 2.74", "species O": [1.97]}, "height_over_the_clean_face's_outermost_heavy_atom_ang": 0.1, "binding_energy_eV": {"r²SCAN": 307.1, "RPBE": 307.08, "PBEsol": 307.08}, "shifts": [{"from": "the substrate's own line", "eV": {"r²SCAN": -0.12, "RPBE": -0.14, "PBEsol": -0.14}, "initial-state_part_in_r²SCAN_eV": -0.2, "final-state_part_in_r²SCAN_eV": 0.08}], "in_r²SCAN": {"bader_charge_without_and_with_the_hole_e": [0.2, 0.06], "range_of_the_like_atoms'_initial-state_shifts_from_this_one_eV": [-0.02, 0.04], "correction_for_the_hole's_images_already_included_eV": 0.0}}, {"line": "Rh 3d5/2", "atom": "Rh5", "which_is": "surface Rh bonded to 9 Rh, and to N of the species", "atoms_like_it_with_itself": 1, "bond_lengths_ang": {"Rh": "2.66 to 2.81", "species N": [1.92]}, "height_over_the_clean_face's_outermost_heavy_atom_ang": 0.2, "binding_energy_eV": {"r²SCAN": 307.34, "RPBE": 307.31, "PBEsol": 307.29}, "shifts": [{"from": "the substrate's own line", "eV": {"r²SCAN": 0.12, "RPBE": 0.09, "PBEsol": 0.08}, "initial-state_part_in_r²SCAN_eV": -0.09, "final-state_part_in_r²SCAN_eV": 0.21}], "in_r²SCAN": {"bader_charge_without_and_with_the_hole_e": [0.15, 0.02], "correction_for_the_hole's_images_already_included_eV": 0.0}}], "agreement_of_the_functionals": {"shifts_whose_sign_they_agree_on": 4, "shifts_whose_sign_they_disagree_on": 0, "other_shifts_within_0.1_eV_of_zero_in_one_or_more": 1, "their_mean_span": "0.21 eV, or 7% of the shifts' mean size"}, "clean_face's_top_atoms'_binding_energies_in_r²SCAN_eV": ["Rh bonded to 9 Rh, 0.0 Å deep: 306.79", "Rh bonded to 12 Rh, 2.2 Å deep: 307.41"], "structure": {"about": "In Å, with z along the outward normal. The atoms with lines are numbered, and the rest of the species and the slab's nearest atoms follow.", "cell_ang": [[10.714, 0.0, 0.0], [-5.357, 9.279, 0.0], [0.0, 0.0, 20.0]], "atoms": ["O1 0.00 0.00 0.00", "N2 0.01 3.12 0.81", "N3 0.01 3.10 1.91", "Rh4 -1.36 0.77 -1.21", "Rh5 0.01 3.14 -1.12", "Rh 0.02 -1.57 -1.20", "Rh 1.38 0.76 -1.21", "Rh -4.00 0.77 -1.29", "Rh -1.34 5.43 -1.29", "Rh 1.37 5.42 -1.30", "Rh -2.68 3.09 -1.29", "Rh -2.65 1.54 -3.43", "Rh 2.71 3.08 -1.29", "Rh -2.71 -1.57 -1.29", "Rh -1.32 -0.77 -3.45", "Rh 0.02 1.55 -3.43", "Rh -1.31 3.86 -3.42", "Rh 1.35 3.85 -3.42", "Rh -2.61 7.71 -1.29"]}, "run_times": ["the ground state of a slab in VASP, in PBEsol and then RPBE and then r²SCAN (67 atoms): 1,846 s on 16 vCPUs (AMD EPYC).", "a core hole of a slab in VASP, in PBEsol and then RPBE and then r²SCAN, 5 runs (67 atoms): 2,073 to 2,884 s each on 16 vCPUs (AMD EPYC, Intel Xeon)."]}